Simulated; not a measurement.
{"subject": "Segregation of Ti in place of Sc to the Σ11 (113)[1-10] symmetric tilt boundary of Al3Sc (L12)", "series": ["Guests in place of Sc at the Σ11 (113)[1-10] symmetric tilt boundary of Al3Sc (L12), in which the guest changes", "Ti in place of Sc at the grain boundaries of Al3Sc (L12), in which the boundary changes"], "method": "Plane-wave PAW r²SCAN, at a cutoff of 360 eV, with no spin–orbit coupling, zero-point energy or entropy. The periodic cell has 176 sites and one guest for every 1.11 nm² of the boundary, 10.0 Å from its images. Its size is fixed, and its second boundary, whose atoms are held, is 13.8 Å away. The learned potential PET-MAD proposed forms at the boundary from 34 starts. r²SCAN relaxed 4 of those forms, mostly the likeliest to be lowest. The perfect crystal, in a cell of 108 sites, was searched likewise. Throughout, the perfect crystal included, the guest replaces one Sc atom. It may prefer another sort of site, which isn't compared here. A guest beside a vacancy wasn't tried, and a large one may lie lower there. Relaxations ran to 0.015 eV/Å, looser than the program's default, on 4 k-points with a Gaussian smearing of 0.25 eV. Each energy is a single point on 18 k-points, at a smearing of 0.15 eV, with a search for lower electronic states, extrapolated to no smearing. In those the program solves a few k-points and interpolates to the rest, which isn't its default, and the search's trials take a coarser mesh. The other cells' meshes are about as dense. The other methods are such single points on r²SCAN's lowest structures, scaled to their own volume of Al3Sc: PBEsol (330 eV, lengths × 0.9961) and RPBE (330 eV, lengths × 1.0128). Neighbours are an element's atoms up to 1.25 times as far as its nearest. A segregation energy is a form's energy less that of the guest's lowest form in the perfect crystal, so a negative one means that the boundary binds it. Whether the guest would dissolve or precipitate isn't tested.", "known_errors": "In our tests on 6 cases in conducting compounds, twice the area moved the lowest segregation energy by 0.03 eV on average (3% of the mean size, and at most 0.05 eV), and the change in the work of separation by 0.02 eV on average (2% of the mean size, and at most 0.03 eV). Harder searches on other potentials found a form over 0.05 eV lower, in the bulk or at the boundary, in 1 of 20 random cases, and on the faces in 1 of 20. The wider cells were of NiAl, RuAl and TiN, the searches were in those, ZrN and TaN, and neither had a silicide or an antisite.", "lab_check": "Too few measurements could be compared to pass or fail our segregation energies in conducting compounds. Against the only one, a loosely measured free energy in NiAl, r²SCAN bound the guest too strongly, by 438% of the measured size.", "clean_boundary": {"method": "r²SCAN", "crystal": "L12", "sigma": 11, "disorientation_deg": 50.48, "energy_J_m2": 0.538, "excess_volume_A": 0.29, "work_of_separation_J_m2": 2.57, "roomiest_hole_radius_A": 2.23, "roomiest_hole_radius_in_the_bulk_A": 2.04, "repeat_in_coincidence_cells": 1, "found_by": "A search of 1,468 trials on interatomic potentials, ranked by the learned PET-MAD, varied the grains' slide, the boundary's number of atoms and its repeat, at the crystal's composition. r²SCAN relaxed the lowest candidates, and this is the lowest of those that ended soundly, or the simplest that ties with it."}, "in_the_perfect_crystal": [{"form": "in place of Sc", "r²SCAN": {"site_without_the_guest": {"neighbours": "12 Al at a mean 2.89 Å", "Voronoi_volume_A3": 17.1}, "guest_to_neighbours_A": {"Al": [2.85, 2.85, 2.85, 2.85, 2.85, 2.85, 2.85, 2.85, 2.85, 2.85, 2.85, 2.85]}, "guest_Voronoi_volume_A3": 16.4, "largest_move_of_the_host_A": 0.04, "guest_Bader_charge_e": 0.94}}], "at_the_boundary": [{"form": "in place of Sc, 1.5 Å from the plane", "such_places_per_nm2": 3.61, "r²SCAN": {"site_without_the_guest": {"neighbours": "10 Al at a mean 2.91 Å and 1 Sc at a mean 2.94 Å", "Voronoi_volume_A3": 18.3}, "guest_to_neighbours_A": {"Al": [2.72, 2.72, 2.78, 2.79, 2.8, 2.83, 2.83, 2.98, 2.98, 3.07], "Sc": [2.94]}, "guest_Voronoi_volume_A3": 17.2, "largest_move_of_the_host_A": 0.09, "guest_Bader_charge_e": 0.78, "segregation_energy_eV": -0.18}}, {"form": "in place of Sc, 3.8 Å from the plane (the tightest site)", "such_places_per_nm2": 3.61, "r²SCAN": {"site_without_the_guest": {"neighbours": "12 Al at a mean 2.89 Å", "Voronoi_volume_A3": 17.1}, "guest_to_neighbours_A": {"Al": [2.84, 2.84, 2.84, 2.85, 2.85, 2.85, 2.85, 2.85, 2.86, 2.86, 2.87, 2.87]}, "guest_Voronoi_volume_A3": 16.4, "largest_move_of_the_host_A": 0.05, "guest_Bader_charge_e": 0.94, "segregation_energy_eV": -0.11}}, {"form": "in place of Sc, 2.6 Å from the plane", "such_places_per_nm2": 3.61, "r²SCAN": {"site_without_the_guest": {"neighbours": "12 Al at a mean 2.90 Å", "Voronoi_volume_A3": 17.3}, "guest_to_neighbours_A": {"Al": [2.82, 2.83, 2.83, 2.84, 2.84, 2.85, 2.85, 2.85, 2.85, 2.86, 2.97, 2.98]}, "guest_Voronoi_volume_A3": 16.6, "largest_move_of_the_host_A": 0.05, "guest_Bader_charge_e": 0.96, "segregation_energy_eV": -0.11}}, {"form": "in place of Sc, on the plane (the roomiest site)", "such_places_per_nm2": 1.81, "r²SCAN": {"site_without_the_guest": {"neighbours": "12 Al at a mean 2.95 Å", "Voronoi_volume_A3": 18.6}, "guest_to_neighbours_A": {"Al": [2.84, 2.84, 2.88, 2.88, 2.91, 2.91, 2.91, 2.91, 2.97, 2.97, 2.97, 2.97]}, "guest_Voronoi_volume_A3": 17.8, "largest_move_of_the_host_A": 0.06, "guest_Bader_charge_e": 1.03, "segregation_energy_eV": 0.28}}], "lowest_form": {"segregation_energy_eV": {"r²SCAN": -0.18, "PBEsol": -0.18, "RPBE": -0.17}, "agreement": "The methods agree on the sign. In r²SCAN, PBEsol and RPBE the boundary binds the guest. They span 0.01 eV, or 6% of the largest."}, "cohesion": {"method": "The cell is parted at the weakest cut that was found for the clean boundary (others may be as weak) by 13 Å of vacuum, with a dipole correction, and relaxed. The change in the work of separation is the guest's energy on the faces less that in its lowest form at the boundary (Rice and Wang's measure), so a positive one strengthens it and a negative one embrittles it. This is ideal brittle parting, with no plasticity, and it matters only as far as the guest gathers there. r²SCAN relaxed 3 of the potential's forms on the faces.", "lab_check": "Too few measurements could be compared to pass or fail our changes to cohesion in conducting compounds. r²SCAN had the right sign for 0 of 2 guests that mechanical tests find to strengthen NiAl's boundaries, or for 2 of 2 with the guest left where the cut finds it. No other compound was checked.", "with_the_guest_in_its_lowest_form_on_or_just_under_either_face": {"form": "in place of Sc, 2.6 Å beneath the outermost plane of a face that ends in Al and Sc", "r²SCAN": {"site_without_the_guest": {"neighbours": "12 Al at a mean 2.89 Å", "Voronoi_volume_A3": 17.0}, "guest_to_neighbours_A": {"Al": [2.77, 2.77, 2.78, 2.82, 2.83, 2.83, 2.83, 2.87, 2.87, 2.89, 2.9, 2.94]}, "guest_Voronoi_volume_A3": 16.2, "largest_move_of_the_host_A": 0.13, "guest_Bader_charge_e": 0.93, "change_in_work_function_eV": 0.05, "segregation_energy_eV": -0.15}, "change_in_work_of_separation_eV_per_guest": {"r²SCAN": 0.03, "PBEsol": 0.05, "RPBE": 0.04}, "at_this_coverage": {"r²SCAN": {"J_m2": 0.0, "percent_of_the_clean_work": 0.2}}, "agreement": "In r²SCAN, PBEsol and RPBE the value is within 0.05 eV of zero."}, "with_the_guest_left_where_that_cut_finds_it": "That cut misses the guest, which stays 1.4 Å under a face."}, "structure": {"about": "The lowest form at the boundary, relaxed in r²SCAN, in Å, from the guest outwards. The boundary is normal to z.", "cell": [[11.559, 0.0, 0.0], [-2.89, 9.584, 0.0], [0.0, 0.0, 27.679]], "atoms": "Ti 0.00 0.00 0.00; Al -1.43 -0.42 -2.28; Al 1.43 -0.42 -2.28; Al 0.00 -2.60 -0.99; Al 1.42 2.20 -0.98; Al -1.43 2.20 -0.98; Al -2.83 0.02 0.19; Al 2.83 0.02 0.19; Sc -0.01 0.05 2.94; Al 1.46 -2.11 1.52; Al -1.46 -2.11 1.52; Al 0.00 2.67 1.52; Sc 0.00 1.76 -3.49; Sc -2.89 -2.57 -1.06; Sc 2.89 -2.57 -1.06; Al 2.90 0.04 2.96; Al -2.91 0.04 2.96; Sc -2.89 2.60 1.56; Sc 2.89 2.60 1.56; Al 0.00 -0.85 -4.75; Al 0.00 -2.61 4.08; Al 2.89 1.75 -3.49; Al 1.44 -3.04 -3.51; Al -2.89 1.76 -3.49; Al -1.44 -3.04 -3.51; Al 1.44 2.24 4.09; Al -1.45 2.25 4.09; Al 4.32 -0.42 -2.29; Al -4.32 -0.42 -2.29; Al 0.00 4.37 -2.24; Al -1.45 -4.72 0.20; Al 4.31 2.23 -1.00; Al -4.31 2.23 -1.00; Al 1.46 -4.74 0.20; Al 4.29 -2.13 1.55; Al -4.29 -2.13 1.55; Al 1.43 -0.41 5.38; Al -1.44 -0.41 5.39; Sc 2.88 -0.86 -4.74; Sc -2.89 -0.86 -4.74; Sc 2.88 -2.56 4.16; Sc -2.89 -2.56 4.16; Sc 2.88 4.36 -2.27; Sc -2.88 4.37 -2.27; Al 1.45 -4.73 2.90; Al -1.46 -4.73 2.90; Sc -5.78 0.03 0.09; Al 1.44 1.33 -5.98; Al -1.44 1.33 -5.98; Al -1.45 3.93 -4.74; Al 1.44 3.93 -4.75; Al -4.34 -3.04 -3.51; Al 4.34 -3.04 -3.51; Al 4.33 2.25 4.11; Al -4.33 2.25 4.11; Al 4.31 -4.75 0.20; Al -4.33 -4.73 0.20; Al 5.78 -2.63 -1.00; Sc -5.78 0.04 3.03; Al -5.78 2.73 1.55; Sc 0.00 1.77 6.59; Sc 0.00 -3.47 -5.97; Al 0.00 4.38 5.35; Al 4.33 -0.41 5.40; Al -4.33 -0.41 5.40; Sc -5.78 1.76 -3.48; Al -4.32 -4.72 2.90; Al 4.32 -4.72 2.90; Al 1.44 -3.02 6.61; Al -1.44 -3.02 6.61; Al 2.89 1.76 6.59; Al -2.89 1.77 6.59; Al -1.45 -1.29 -7.21; Al 1.45 -1.29 -7.21; Al -2.89 -3.47 -5.97; Al 2.89 -3.47 -5.97; Al 4.34 1.33 -5.97; Al -4.34 1.33 -5.97; Sc 2.89 4.38 5.38; Sc -2.89 4.39 5.38; Al 5.78 -0.85 -4.75; Al -4.34 3.93 -4.74; Al 4.34 3.93 -4.74; Al 5.78 -2.62 4.11; Al -5.78 4.37 -2.25; Al 0.00 -0.84 7.86; Sc 0.00 3.50 -7.24; Sc 2.89 -0.85 7.85; Sc -2.89 -0.85 7.85; Al 4.33 -3.03 6.61; Al -4.34 -3.02 6.61; Al 4.33 -1.29 -7.21; Al -4.33 -1.29 -7.21; Al 0.00 0.89 -8.47; Al -2.89 3.50 -7.23; Al 2.89 3.50 -7.23; Al 1.44 3.94 7.85; Al -1.45 3.94 7.85; Sc -5.78 1.77 6.59; Sc -2.89 0.88 -8.45; Sc 2.89 0.88 -8.45; Sc 5.78 -3.47 -5.97; Al -5.78 4.39 5.36; Al 1.44 1.34 9.08; Al -1.45 1.34 9.08; Al 1.44 -3.90 -8.43; Al -1.44 -3.90 -8.43; Sc 0.00 -3.46 9.08; Al 5.78 -0.84 7.87; Al 4.33 3.94 7.85; Al -4.34 3.94 7.85; Sc 0.00 -1.75 -9.67; Sc -5.78 3.50 -7.24; Al 2.89 -3.47 9.07; Al -2.89 -3.47 9.07; Al 4.33 1.34 9.09; Al -4.34 1.34 9.09; Al -4.34 -3.90 -8.43; Al 4.34 -3.90 -8.43; Al 2.89 -1.70 -9.72; Al -2.89 -1.70 -9.72; Al 1.45 3.03 -9.73; Al -1.45 3.03 -9.73; Al -5.78 0.89 -8.47; Al -1.45 -1.28 10.32; Al 1.45 -1.28 10.32; Sc 0.00 3.50 10.35; Al 1.43 0.41 -10.93; Al -1.44 0.41 -10.93; Al -4.33 3.03 -9.73; Al 4.33 3.03 -9.73; Al 4.33 -1.28 10.32; Al -4.33 -1.28 10.32; Al 2.89 3.51 10.34; Al -2.89 3.51 10.34; Sc 5.78 -3.46 9.08; Sc 5.78 -1.75 -9.67; Al 0.00 0.89 11.58; Al 0.00 -4.34 -10.90; Al 4.34 0.41 -10.93; Al -4.35 0.41 -10.93; Sc 2.89 0.89 11.56; Sc -2.89 0.89 11.56; Sc 2.89 -4.35 -10.81; Sc -2.89 -4.35 -10.81; Al -1.44 -3.90 11.54; Al 1.44 -3.90 11.54; Sc -5.78 3.50 10.35; Al 0.00 2.54 -12.28; Al 1.41 -2.18 -12.28; Al -1.41 -2.18 -12.28; Sc 0.00 -1.75 12.78; Sc 2.89 2.67 -12.28; Sc -2.89 2.67 -12.28; Al 4.33 -3.90 11.54; Al -4.34 -3.90 11.54; Al -5.78 0.89 11.58; Al 5.78 -4.34 -10.90; Al 4.37 -2.18 -12.28; Al -4.37 -2.18 -12.28; Al 2.89 -1.69 12.83; Al -2.89 -1.69 12.83; Al 1.45 3.03 12.84; Al -1.45 3.03 12.84; Al 1.43 0.41 -13.64; Al -1.44 0.41 -13.64; Al -5.78 2.54 -12.28; Al -4.33 3.03 12.84; Al 4.32 3.03 12.84; Sc 5.78 -1.75 12.78; Al 4.34 0.41 -13.64; Al -4.35 0.41 -13.64; Al 0.00 -4.34 -13.67; Sc 2.89 -4.35 -13.76; Sc -2.89 -4.35 -13.76; Al 5.78 -4.34 -13.67"}, "run_times": ["relaxations with the learned potential PET-MAD, which propose the guest's sites, 3 runs (108 to 176 atoms): 79 to 118 s each on 16 vCPUs (AMD EPYC, Intel Xeon).", "r²SCAN relaxation, 13 runs (108 to 176 atoms): 44 to 446 s each on 8 vCPUs (AMD EPYC, AMD EPYC 9755, Intel Xeon).", "r²SCAN single point, with a search for lower electronic states, in the DFT code, 2 runs (108 atoms): 219 to 276 s each on 8 vCPUs (AMD EPYC).", "PBEsol stresses of the perfect crystal, for its lattice, in the DFT code (4 atoms): 5 s on 16 vCPUs (AMD EPYC).", "PBEsol single point, with a search for lower electronic states, in the DFT code, 2 runs (108 atoms): 105 to 111 s each on 8 vCPUs (AMD EPYC).", "RPBE stresses of the perfect crystal, for its lattice, in the DFT code (4 atoms): 5 s on 16 vCPUs (AMD EPYC).", "RPBE single point, with a search for lower electronic states, in the DFT code, 2 runs (108 atoms): 114 to 181 s each on 8 vCPUs (AMD EPYC).", "r²SCAN single point, with a search for lower electronic states, in the DFT code, 5 runs (176 atoms): 766 to 1,322 s each on 16 vCPUs (AMD EPYC, Intel Xeon).", "PBEsol single point, with a search for lower electronic states, in the DFT code, 2 runs (176 atoms): 495 to 907 s each on 16 vCPUs (Intel Xeon).", "RPBE single point, with a search for lower electronic states, in the DFT code, 2 runs (176 atoms): 309 to 579 s each on 16 vCPUs (Intel Xeon).", "r²SCAN single point, with a search for lower electronic states, in the DFT code (176 atoms): 43 s on one H200.", "r²SCAN single point, with a search for lower electronic states, in the DFT code, 2 runs (176 atoms): 50 to 65 s each on one H100.", "PBEsol single point, with a search for lower electronic states, in the DFT code, 3 runs (176 atoms): 23 to 25 s each on one H100.", "RPBE single point, with a search for lower electronic states, in the DFT code, 3 runs (176 atoms): 25 to 28 s each on one H100."]}